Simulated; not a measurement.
{"formula": "TbMoO4Br", "space_group": "P-1", "property": "elastic stiffness", "method": {"name": "r²SCAN, from the stresses under strains of about 1% with the atoms relaxed, at 0 K", "program": "our DFT code", "known_error": "In our tests of r²SCAN on semiconductors and insulators without moments, the bulk modulus was typically 6% from the measured one (167 crystals), and the shear modulus 4%, mostly too high (57)."}, "notes": ["The constants are the independent ones, in Voigt's notation, with x along a and y in the plane of a and b.", "The first three moduli are a polycrystal's, as Hill's means of Reuss's and Voigt's bounds, and they give the sound speeds and the Debye temperature. The hydrostatic bulk modulus is a single crystal's, in the limit of zero pressure. The minimum conductivity is Cahill's estimate of what vibrations alone would carry in the same solid fully disordered, at high temperature, and isn't the crystal's.", "An elastically stable crystal can still have unstable vibrations.", "With 4f held in the core, any softening from those electrons' order or their response to a strain is left out. In our tests on 19 such crystals of trivalent lanthanides, eight of them elements, the bulk modulus was typically 4% from the measured one.", "The remaining notes are on the crystal's structure and ground state.", "Tb is calculated as trivalent, with its 4f electrons held in the core, so their moment and levels are left out. Its PAW file is pslibrary's, regenerated with an added f projector that was set by agreement with VASP.", "Tb's filled 4f level can really lie above the anions' bands, and narrow the gap greatly.", "The gap in r²SCAN is usually too narrow, unless a real 4f level lies inside it."], "caution": "Some of these results are doubtful; see the notes after them.", "structure": {"cell": {"a": 6.869, "b": 7.22, "c": 10.972, "alpha": 105.12, "beta": 107.48, "gamma": 93.13}, "sites": [["Tb", "2i", 0.1099, 0.3469, 0.233], ["Tb", "2i", 0.1464, 0.1217, 0.7322], ["Mo", "2i", 0.2317, 0.8131, 0.1335], ["Mo", "2i", 0.2743, 0.5932, 0.6285], ["O", "2i", 0.1037, 0.017, 0.1804], ["O", "2i", 0.1234, 0.649, 0.2012], ["O", "2i", 0.1571, 0.7934, 0.7015], ["O", "2i", 0.1677, 0.7287, 0.96], ["O", "2i", 0.1716, 0.5082, 0.4533], ["O", "2i", 0.2153, 0.4157, 0.7009], ["O", "2i", 0.4591, 0.3504, 0.328], ["O", "2i", 0.501, 0.132, 0.7938], ["Br", "2i", 0.2419, 0.0102, 0.4825], ["Br", "2i", 0.3103, 0.2865, 0.021]], "relaxed_in": "r²SCAN", "starting_structure": "a calculated one from the Materials Project"}, "values": {"bulk_modulus_GPa": 56.3, "shear_modulus_GPa": 22.0, "young_modulus_GPa": 58.4, "poisson_ratio": 0.33, "elastically_stable": true, "elastic_constants_GPa": {"C11": 104, "C12": 15.8, "C13": 43.2, "C22": 129, "C23": 21.4, "C33": 119, "C44": 11.1, "C55": 29.5, "C66": 12.3, "C14": -3.2, "C15": 9.0, "C16": 4.3, "C24": 2.5, "C25": -0.1, "C26": 1.8, "C34": 8.3, "C35": 5.8, "C36": -4.6, "C45": 2.1, "C46": 4.3, "C56": 0.8}, "density_g_per_cm3": 5.34, "hydrostatic_bulk_modulus_GPa": 55.6, "bulk_modulus_bounds_GPa": [55.6, 57.1], "shear_modulus_bounds_GPa": [15.3, 28.7], "universal_anisotropy_index": 4.4, "bulk_over_shear_modulus": 2.56, "young_moduli_along_x_y_z_GPa": [75.1, 124, 81.5], "linear_compressibilities_along_x_y_z_per_TPa": [6.68, 6.11, 5.2], "longitudinal_sound_speed_km_per_s": 4.0, "transverse_sound_speed_km_per_s": 2.03, "mean_sound_speed_km_per_s": 2.27, "debye_temperature_K": 260, "minimum_lattice_thermal_conductivity_W_per_m_K": 0.66}, "ground_state": {"method": "r²SCAN", "program": "our DFT code", "energy_above_hull_meV_per_atom": 0, "magnetic_order_without_4f_moments": "none"}, "notes_on_the_results": {"notes": ["The crystal is so anisotropic that its polycrystal's shear modulus, and what follows from that, is only a rough guide.", "The remaining notes are on the crystal's structure and ground state.", "Learned potentials relaxed some other structures of this formula and put them higher, and DFT didn't calculate them, so one may still be lower."]}, "run_times": {"this_property": ["Our DFT code, r²SCAN relaxation in a fixed cell for the elastic constants, 13 runs (28 atoms, 48 k-points): from 34 s (3 steps) to 76 s (7 steps) on 16 vCPUs, summing to 13 min."]}}